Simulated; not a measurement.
{"formula": "TmCo2B2C", "space_group": "I4/mmm", "property": "surface energy and work function", "of": {"face": "(0 0 1)", "terminations": ["B, with 2 Co at 1.15 Å beneath it as cut", "TmC, with B at 1.50 Å beneath it as cut"]}, "method": {"name": "r²SCAN on a slab", "program": "our DFT code", "known_error": "In our r²SCAN tests on four faces of Fe and Ni, work functions were 0.25 to 1.0 eV too low, and Fe's mean surface energy matched measurement; other magnets' are untested."}, "notes": ["The slab was started in the crystal's magnetic order, and no other was tried at the face.", "The surface stress is rough: in our test on one face of a metal, it went from 0.8 to 1.9 N/m with the mesh and the thickness.", "The moments are sizes, for each element's outermost atoms, however deep those lie. Each is within a sphere whose radius is about 0.4 of its atom's shortest bond, so a change in that bond at the face changes the value by that alone.", "The cut breaks 33.8 Tm–B (2.86 Å), 33.8 Tm–Co (3.16 Å) and 8.4 B–C (1.50 Å) bonds per nm², for the two new faces together.", "The slab's two sides differ, so its energy and stress are their means, and any pair of numbers is in the order of the terminations.", "The slab is bare and stoichiometric. A learned potential (PET-OMat) chose its cut and starting positions, from which r²SCAN relaxed it, with its middle held. A reconstruction may have been missed, and no other thickness was tried.", "The remaining notes are on the crystal's structure and ground state.", "Tm is calculated as trivalent, with its 4f electrons held in the core, so their moment and levels are left out. Its PAW file is pslibrary's, regenerated with an added f projector that was set by agreement with VASP.", "r²SCAN puts the magnetic metals Cr, Fe and Co too low in energy beside many of their compounds, so one that has been made can seem unstable, most of all where that element is among its competing phases.", "r²SCAN can give a metal moments that are too large, or that the real one lacks, and can choose the wrong order."], "structure": {"cell": {"a": 3.442, "c": 10.607}, "sites": [["Tm", "2a", 0, 0, 0], ["Co", "4d", 0, 0.5, 0.25], ["B", "4e", 0, 0, 0.3588], ["C", "2b", 0, 0, 0.5]], "relaxed_in": "r²SCAN", "starting_structure": "a calculated one from the Materials Project", "slab": {"atoms": 24, "thickness_A": 21.2, "surface_cell": {"a": 3.44, "b": 3.44, "gamma": 90.0}}}, "values": {"mean_surface_energy_J_per_m2": 2.17, "work_function_eV": [5.48, 3.62], "mean_tensile_surface_stress_averaged_over_directions_N_per_m": -0.4, "outer_atoms_move_out_from_slab_middle_A": [{"B": -0.43}, {"Tm": -0.06, "C": 0.09}], "moment_within_spheres_of_topmost_atoms_μB": [{"Co": 0.39}, {"Co": 1.08}], "their_moment_within_spheres_in_the_crystal_μB": [{"Co": 0.98}, {"Co": 0.98}]}, "ground_state": {"method": "r²SCAN", "program": "our DFT code", "energy_above_hull_meV_per_atom": 22, "magnetic_order_without_4f_moments": "antiferromagnetic"}, "run_times": {"this_property": ["The learned potential PET-OMat, first guess at the structure, which DFT may not use (12 atoms): 12 s on 4 vCPUs (Intel Xeon).", "The learned potential PET-OMat, screening and relaxations of candidate slabs, 3 runs (at most 96 atoms): from 67 s (1 face) to 3.7 min (12 faces) on 16 vCPUs, summing to 6.1 min.", "Our DFT code, r²SCAN relaxation in a fixed cell, 4 runs (spin-polarised, cell with vacuum): from 96 s (24 atoms, 121 k-points, 7 steps) to 18 min (96 atoms, 24 k-points, 8 steps) on 16 vCPUs (Intel Xeon), summing to 41 min.", "Our DFT code, r²SCAN single point, 8 runs (spin-polarised): from 32 s (12 atoms, 1,792 k-points) to 21 min (96 atoms, 40 k-points, cell with vacuum) on 16 vCPUs (Intel Xeon), summing to 43 min.", "Together these used 24 vCPU-hours.", "These runs were for 4 cuts of its faces together."]}}